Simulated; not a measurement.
{"material": "amorphous As₄₈Ga₁₇Se₃₅", "nominal_atomic_percent": {"As": 48.0, "Ga": 17.0, "Se": 35.0}, "how_its_cells_were_made": "A learned potential (a NEP) cooled 6 melts of about 100 atoms (starting temperature 1200 K) at 0.7 K/ps, under 0.3 GPa, and another, PET-MAD, annealed them. VASP, in r²SCAN+rVV10 without spin, then relaxed each glass's atoms and volume at 0 K. The melts were cooled under a load, which was chosen to bring six trial glasses near their measured densities. So fast a quench leaves more disorder than a real glass has, and the composition may really crystallise or unmix.", "caution": "Some of these results are doubtful; see the notes after them.", "cell": "Number 2 of 6. One cell's values scatter about the glass's.", "atoms_in_the_cell": {"As": 49, "Ga": 17, "Se": 36}, "structure": {"method": "A learned potential's quench, last relaxed in r²SCAN+rVV10 by our DFT code.", "cubic_cell_side_angstrom": 13.971, "positions_angstrom": {"As": [[7.59, 12.59, 3.9], [11.74, 9.15, 3.74], [6.48, 6.39, 2.15], [9.95, 10.98, 3.91], [12.09, 8.88, 1.35], [2.29, 10.74, 6.28], [1.67, 9.72, 9.77], [8.74, 6.26, 12.78], [9.17, 3.98, 11.9], [6.58, 11.79, 6.03], [9.93, 9.73, 12.44], [3.06, 0.2, 6.46], [12.06, 11.02, 12.1], [7.45, 4.14, 10.17], [8.61, 12.82, 7.06], [12.77, 11.22, 1.11], [7.41, 6.59, 10.67], [0.8, 11.98, 9.11], [6.72, 3.22, 7.16], [4.92, 7.43, 12.16], [7.24, 8.16, 3.81], [6.29, 3.75, 0.27], [6.76, 10.85, 2.34], [2.77, 8.06, 13.28], [4.98, 11.19, 12.99], [13.56, 9.09, 12.54], [3.06, 12.27, 8.08], [4.82, 8.61, 4.3], [13.42, 8.52, 10.11], [8.22, 2.35, 13.54], [6.42, 7.94, 0.2], [6.39, 0.95, 8.43], [0.87, 10.6, 2.32], [10.57, 11.51, 6.25], [0.15, 9.44, 4.46], [0.0, 11.61, 5.68], [10.67, 7.45, 11.72], [3.17, 12.44, 4.66], [6.22, 9.51, 11.63], [4.1, 6.65, 2.82], [4.32, 10.53, 2.76], [8.69, 11.93, 9.4], [1.83, 10.12, 12.25], [4.42, 9.37, 0.6], [5.54, 0.09, 6.27], [8.86, 4.14, 8.06], [5.1, 10.15, 9.53], [0.94, 12.75, 3.61], [11.53, 12.58, 2.81]], "Ga": [[6.21, 0.7, 3.84], [1.39, 6.41, 8.02], [12.68, 2.66, 0.09], [12.44, 2.49, 4.28], [9.94, 1.49, 2.89], [5.13, 1.76, 11.63], [0.13, 4.74, 11.35], [13.28, 3.29, 7.83], [8.65, 9.6, 8.65], [4.42, 2.34, 1.05], [4.78, 6.08, 6.46], [13.82, 1.04, 10.62], [1.41, 4.08, 4.95], [12.92, 6.23, 5.33], [10.93, 2.91, 10.52], [6.65, 4.13, 4.81], [1.87, 2.18, 13.5]], "Se": [[6.34, 12.27, 9.76], [9.47, 7.38, 9.57], [6.43, 8.85, 8.08], [4.18, 4.71, 4.41], [1.51, 2.76, 11.12], [9.91, 13.63, 1.34], [7.36, 0.86, 11.92], [3.18, 7.65, 7.01], [11.86, 4.13, 6.02], [5.16, 4.11, 12.17], [1.61, 4.06, 7.39], [0.69, 5.92, 3.71], [4.27, 1.42, 9.39], [5.1, 4.56, 8.24], [7.61, 2.61, 3.17], [10.79, 0.88, 5.01], [3.79, 0.64, 13.32], [13.32, 0.97, 8.28], [1.56, 6.49, 10.5], [12.33, 4.68, 9.64], [9.77, 2.01, 8.64], [2.64, 3.95, 0.92], [13.38, 7.54, 7.26], [7.16, 6.44, 5.65], [11.74, 10.37, 9.75], [11.34, 3.32, 2.15], [13.1, 4.95, 13.47], [0.19, 0.89, 0.56], [4.06, 1.13, 3.09], [9.76, 9.16, 0.81], [0.76, 1.93, 4.27], [11.8, 1.32, 12.03], [10.94, 7.0, 4.19], [6.74, 12.22, 0.35], [10.04, 9.23, 6.75], [0.89, 12.98, 11.29]]}}, "density": {"method": "The volume that VASP's r²SCAN+rVV10 gave after the learned potential's quench.", "known_error": "It was about 4% under the measured density in 32 chalcogenide glasses and films.", "g_per_cm3": 4.69}, "thermal_conductivity": {"method": "Calculated by the harmonic theory of Allen and Feldman, in r²SCAN+rVV10 without spin, by our plane-wave PAW DFT code. That relaxed the cell's atoms again at its volume, to 0.003 eV/Å, and found its force constants by perturbation theory, at 420 eV and Γ. They were interpolated to 4×4×4 wavevectors, with the long-ranged forces of the Born charges. A mode's diffusivity sums its couplings to the others by the heat flux, and we gave that sum's delta function a Gaussian's standard deviation of 0.47 meV, which is four spacings of the lower half of the modes. The modes have Bose–Einstein statistics, and the structure is frozen at every temperature. Anharmonicity, the long free paths of sound waves, any electrons' heat and a film's interfaces are left out.", "known_error": "It usually reads low, and it failed its check on changes. For about 35 chalcogenide glasses and films at room temperature, it gave a median of about 0.75 of the measured value, and 0.6 to 1.15 for eight in ten. Most bulk selenides read about 0.7, as did Ge₂Sb₂Te₅, the best-measured film, while one laboratory's films and two Te-rich glasses mostly read high. It followed the changes among bulk Ge–Ga–Se glasses, but among like tellurides it did worse than assuming none. Other temperatures are unchecked, and many such glasses soften or crystallise below 600 K.", "at_300_k_w_per_m_k": 0.181, "along_x_y_and_z_at_300_k_w_per_m_k": [0.175, 0.163, 0.204], "by_temperature_w_per_m_k": {"100 K": 0.159, "150 K": 0.171, "200 K": 0.177, "250 K": 0.179, "300 K": 0.181, "400 K": 0.183, "500 K": 0.183, "600 K": 0.184}}, "dielectric_response": {"method": "Perturbation theory in r²SCAN+rVV10 by our DFT code, on one shifted k-point, with the ions' part from the harmonic modes at Γ. One soft mode can dominate that part in a cell.", "known_error": "These weren't checked against measurements, and defect levels in a quenched cell's gap can inflate them. In 99 chalcogenide cells the electronic constant was a median 6% above that of a method in VASP, and the static one 9%. In this cell, the program warned that the k-points may be too few for this response.", "electronic_dielectric_constant": 10.4, "static_dielectric_constant": 15.9, "mean_born_charges_e": {"As": 0.41, "Ga": 2.59, "Se": -1.79}}, "notes_on_the_results": {"caution": ["Some or all of this glass's cells have partly unmixed, into domains about as wide as a cell. So the values can depend on the cell's size, and needn't be a uniform glass's."]}, "run_times": ["r²SCAN+rVV10 relaxation, perturbation theory with a field and Allen–Feldman sums in our DFT code (102 atoms): 3,469 s on 16 vCPUs (AMD EPYC)."]}